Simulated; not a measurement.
{"formula": "Na2ZnSn2S6", "space_group": "Fdd2", "property": "relaxed structure and ground state", "method": {"name": "AM05", "program": "VASP 6.6.1", "in_general": "The crystal is relaxed with density functional theory in VASP, a plane-wave PAW code, using AM05, a GGA functional, with spin. DFT starts from a learned potential's guess (PET-MAD or PET-OMat) where that lies near the starting structure, and from the starting structure too where the guess goes far. A few collinear magnetic orders are tried wherever a moment survives, and the relaxation keeps the starting symmetry unless such an order lowers it. All this is at 0 K, for perfectly ordered crystals, without zero-point energy, spin–orbit coupling, a Hubbard U or long-range dispersion forces. VASP gives the energies, forces and stresses, and our own optimiser moves the atoms and the cell, with the stress corrected for the finite cutoff."}, "values": {"volume_Å3_per_atom": 25.96, "density_g_per_cm3": 3.15, "band_gap_eV": 1.78, "least_direct_gap_eV": 1.78, "magnetic_order": "none"}, "structure": {"cell": {"a": 13.04, "b": 23.724, "c": 7.384}, "sites": [["Na", "16b", 0.0807, 0.2024, 0], ["Zn", "8a", 0, 0, 0.2418], ["Sn", "16b", 0.1215, 0.112, 0.5096], ["S", "16b", 0.038, 0.4225, 0.5591], ["S", "16b", 0.0571, 0.3639, 0.0674], ["S", "16b", 0.1053, 0.2666, 0.6713]], "relaxed_in": "AM05", "starting_structure": "a measured one from the Crystallography Open Database", "before_relaxation": {"space_group": "Fdd2", "cell": {"a": 12.951, "b": 23.58, "c": 7.285}, "sites": [["Na", "16b", 0.0803, 0.2028, 0], ["Zn", "8a", 0, 0, 0.2381], ["Sn", "16b", 0.1234, 0.1115, 0.511], ["S", "16b", 0.0374, 0.4209, 0.5546], ["S", "16b", 0.0545, 0.364, 0.0696], ["S", "16b", 0.1035, 0.266, 0.6728]]}}, "measured": ["Measured at an unlisted temperature: a = 12.951 Å, b = 23.580 Å and c = 7.285 Å (Yohannan and Vidyasagar, Journal of Solid State Chemistry, 2016; COD 1561496). The relaxed volume is 2.7% larger. In the measured cell, the relaxed fractional coordinates put every atom within 0.05 Å of its measured place."], "notes_on_the_results": {"notes": ["Relaxed Na₂ZnSn₂S₆: space group Fdd2, 22 atoms in the primitive cell, 25.96 Å³ per atom, 3.15 g/cm³", "Neighbours: Na has 5 S (4 at 2.83 to 2.94 and 1 at 3.37 Å) [2 more S at 3.88 to 3.99 Å]. Zn has 4 S (2 at 2.33 and 2 at 2.34 Å) [ZnS₄ tetrahedron]. Sn has 4 S at 2.37 to 2.46 Å [SnS₄ tetrahedron, angles 101 to 116°]. S1 has 1 Zn at 2.33 Å, 1 Sn at 2.37 Å (Zn–S–Sn 103°) and 2 Na at 2.94 and 3.37 Å. S2 has 2 Sn at 2.44 and 2.46 Å (102° apart) and 1 Na at 2.89 Å. S3 has 1 Zn at 2.34 Å, 1 Sn at 2.38 Å (Zn–S–Sn 102°) and 2 Na at 2.83 and 2.88 Å. The shortest Na–Sn distance is 3.67 Å, Zn–Sn 3.67 Å and Sn–Sn 3.80 Å.", "Elemental S couldn't be calculated in AM05, so there is no formation energy.", "Magnetism: no moments survive from a start with parallel spins.", "Band gap (AM05): 1.78 eV, direct, at Γ."]}, "run_times": {"this_calculation": ["VASP, AM05 single point, 2 runs (22 atoms): 1.9 min (12 k-points, spin-polarised, light settings) and 2.4 min (48 k-points) on 32 vCPUs (AMD EPYC).", "The learned potential PET-OMat, finite-difference Hessian to precondition DFT's relaxation (22 atoms): 12 s on 4 vCPUs (AMD EPYC).", "VASP, AM05 relaxation (22 atoms, 12 k-points, 3 steps): 3.0 min on 32 vCPUs (AMD EPYC).", "VASP, AM05 single point with band energies (22 atoms, 3×3×3 k-mesh, bands at 42 k-points): 5.2 min on 32 vCPUs (AMD EPYC).", "Together these used 6.7 vCPU-hours."]}}